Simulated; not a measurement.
{"formula": "GdRuO4", "space_group": "C2/c", "property": "infrared spectrum", "method": {"name": "r²SCAN, from the harmonic vibrations at Γ and the Born charges, with those charges from Berry phases, and with the electronic permittivity in HSE06", "program": "dft", "known_error": "In our tests of r²SCAN on 200 measured infrared and Raman lines of 41 crystals, half of the frequencies were within 1.6% and nine in ten within 7%, soft ones worst, but no intensity was compared with a measurement; none of those tests was on a magnet."}, "notes": ["In our tests HSE06's electronic permittivity was 5% below the measured one in MnO, and 7 to 25% below PBEsol+U's in four oxides.", "By symmetry, the optical modes are 8Ag + 10Bg, seen in Raman spectra alone; and 7Au + 8Bu, seen in infrared spectra alone.", "Only a few kinds of bond are examined in naming a mode's motion, so it may also stretch others.", "The magnetic order has less symmetry than the atoms, and the modes are averaged over its domains, so any splitting that it causes is left out.", "The lines are at their harmonic, transverse frequencies. Stability away from Γ wasn't calculated. Intensities are areas, averaged over directions and for a mole of the formula as it's written. A relative one has the largest as 100, and is null where symmetry forbids the line. Brackets give the direction of the field that is absorbed. Only the main shares of the kinetic energy are given.", "The remaining notes are on the crystal's structure and ground state.", "r²SCAN can choose the wrong magnetic order, or give one to a crystal that really has none."], "caution": "Some of these results are doubtful; see the notes after them.", "values": {"infrared_active_lines": 15, "strongest_line_cm-1": 491, "its_intensity_km_per_mol": 1436, "total_intensity_km_per_mol": 6822, "highest_polar_longitudinal_frequency_cm-1": 770, "lines": [{"frequency_cm-1": 98, "symmetry": "Bg", "relative_intensity": null, "raman_active": true, "kinetic_energy": "Gd 88%"}, {"frequency_cm-1": 131, "symmetry": "Ag", "relative_intensity": null, "raman_active": true, "kinetic_energy": "Gd 91%"}, {"frequency_cm-1": 133, "symmetry": "Bg", "relative_intensity": null, "raman_active": true, "kinetic_energy": "Gd 85%"}, {"frequency_cm-1": 149, "symmetry": "Au (∥ b)", "relative_intensity": 9, "raman_active": false, "kinetic_energy": "Gd 50%, Ru 33%, O 17%"}, {"frequency_cm-1": 160, "symmetry": "Bu (⊥ b)", "relative_intensity": 15, "raman_active": false, "kinetic_energy": "Gd 49%, Ru 30%, O 21%"}, {"frequency_cm-1": 168, "symmetry": "Bu (⊥ b)", "relative_intensity": 17, "raman_active": false, "kinetic_energy": "O 43%, Gd 38%, Ru 19%"}, {"frequency_cm-1": 200, "symmetry": "Bg", "relative_intensity": null, "raman_active": true, "kinetic_energy": "Ru 63%, O 23%"}, {"frequency_cm-1": 202, "symmetry": "Ag", "relative_intensity": null, "raman_active": true, "kinetic_energy": "Ru 52%, O 44%"}, {"frequency_cm-1": 237, "symmetry": "Bu (⊥ b)", "relative_intensity": 9, "raman_active": false, "kinetic_energy": "O 71%, Ru 23%"}, {"frequency_cm-1": 247, "symmetry": "Bg", "relative_intensity": null, "raman_active": true, "kinetic_energy": "Ru 53%, O 41%"}, {"frequency_cm-1": 251, "symmetry": "Ag", "relative_intensity": null, "raman_active": true, "kinetic_energy": "O 76%, Ru 20%"}, {"frequency_cm-1": 265, "symmetry": "Au (∥ b)", "relative_intensity": 0, "raman_active": false, "kinetic_energy": "O 94%"}, {"frequency_cm-1": 314, "symmetry": "Bg", "relative_intensity": null, "raman_active": true, "kinetic_energy": "O 88%"}, {"frequency_cm-1": 317, "symmetry": "Bu (⊥ b)", "relative_intensity": 73, "raman_active": false, "kinetic_energy": "O 71%, Ru 28%", "motion": "stretches Ru–O"}, {"frequency_cm-1": 325, "symmetry": "Ag", "relative_intensity": null, "raman_active": true, "kinetic_energy": "O 98%"}, {"frequency_cm-1": 337, "symmetry": "Bg", "relative_intensity": null, "raman_active": true, "kinetic_energy": "O 59%, Ru 38%"}, {"frequency_cm-1": 340, "symmetry": "Au (∥ b)", "relative_intensity": 6, "raman_active": false, "kinetic_energy": "O 99%"}, {"frequency_cm-1": 349, "symmetry": "Bu (⊥ b)", "relative_intensity": 32, "raman_active": false, "kinetic_energy": "O 93%"}, {"frequency_cm-1": 377, "symmetry": "Bg", "relative_intensity": null, "raman_active": true, "kinetic_energy": "O 98%", "motion": "stretches Ru–O"}, {"frequency_cm-1": 384, "symmetry": "Ag", "relative_intensity": null, "raman_active": true, "kinetic_energy": "O 92%"}, {"frequency_cm-1": 408, "symmetry": "Bu (⊥ b)", "relative_intensity": 3, "raman_active": false, "kinetic_energy": "O 98%"}, {"frequency_cm-1": 424, "symmetry": "Au (∥ b)", "relative_intensity": 56, "raman_active": false, "kinetic_energy": "O 77%, Ru 22%"}, {"frequency_cm-1": 435, "symmetry": "Bg", "relative_intensity": null, "raman_active": true, "kinetic_energy": "O 98%"}, {"frequency_cm-1": 476, "symmetry": "Ag", "relative_intensity": null, "raman_active": true, "kinetic_energy": "O 99%"}, {"frequency_cm-1": 491, "symmetry": "Bu (⊥ b)", "relative_intensity": 100, "raman_active": false, "kinetic_energy": "O 74%, Ru 26%", "motion": "stretches Ru–O"}, {"frequency_cm-1": 520, "symmetry": "Au (∥ b)", "relative_intensity": 3, "raman_active": false, "kinetic_energy": "O 98%"}, {"frequency_cm-1": 574, "symmetry": "Bg", "relative_intensity": null, "raman_active": true, "kinetic_energy": "O 97%", "motion": "stretches Ru–O"}, {"frequency_cm-1": 582, "symmetry": "Ag", "relative_intensity": null, "raman_active": true, "kinetic_energy": "O 95%", "motion": "stretches Ru–O"}, {"frequency_cm-1": 609, "symmetry": "Au (∥ b)", "relative_intensity": 28, "raman_active": false, "kinetic_energy": "O 97%", "motion": "stretches Ru–O"}, {"frequency_cm-1": 620, "symmetry": "Bu (⊥ b)", "relative_intensity": 93, "raman_active": false, "kinetic_energy": "O 88%", "motion": "stretches Ru–O"}, {"frequency_cm-1": 659, "symmetry": "Bg", "relative_intensity": null, "raman_active": true, "kinetic_energy": "O 88%", "motion": "stretches Ru–O"}, {"frequency_cm-1": 692, "symmetry": "Au (∥ b)", "relative_intensity": 29, "raman_active": false, "kinetic_energy": "O 97%", "motion": "stretches Ru–O"}, {"frequency_cm-1": 754, "symmetry": "Ag", "relative_intensity": null, "raman_active": true, "kinetic_energy": "O 94%", "motion": "stretches Ru–O"}]}, "structure": {"cell": {"a": 6.791, "b": 10.847, "c": 5.009, "beta": 127.02}, "sites": [["Gd", "4e", 0, 0.1361, 0.25], ["Ru", "4e", 0, 0.5835, 0.25], ["O", "8f", 0.146, 0.2976, 0.6566], ["O", "8f", 0.2325, 0.4611, 0.2269]], "relaxed_in": "r²SCAN", "starting_structure": "a calculated one from the Open Quantum Materials Database"}, "ground_state": {"method": "r²SCAN", "program": "dft", "energy_above_hull_meV_per_atom": 51, "magnetic_order": "antiferromagnetic"}, "notes_on_the_results": {"notes": ["The second strongest line, at 620 cm⁻¹, is 93% as strong as the strongest, so a small error could make them change places.", "The Born charges, as means over directions and each element's atoms, are 4.69 for Gd, 5.11 for Ru and −2.45 for O. A line's dipole needn't follow from the mean Born charges, since their principal values run from 3.40 to 7.09 for Ru and from −4.48 to −1.02 for O.", "The remaining notes are on the crystal's structure and ground state.", "The crystal lies 51 meV per atom above another structure of this formula, one built by analogy with a form of SmRuO₄, in space group P2_1/c.", "In its magnetic order, a distortion shifts atoms by up to 0.01 Å, which is averaged out in the structure that is given.", "Without a U, the gap in r²SCAN of a compound with moments on an open d shell can be several times too narrow.", "The ground state leaves out spin–orbit coupling, which is strong on Ru, and can change or remove the moments, and with them the order and any gap."]}, "run_times": {"this_property": ["r²SCAN finite-difference Γ-point phonons with their ground state (24 atoms, 90 k-points, spin-polarised): 33 min on 16 vCPUs (Intel Xeon).", "r²SCAN single point with Berry-phase polarisation, 37 runs (24 atoms, 168 k-points, spin-polarised): 53 s to 4.0 min each on 16 vCPUs, summing to 76 min.", "HSE06 single point (24 atoms, 30 k-points, spin-polarised): 69 s on 16 vCPUs (Intel Xeon).", "HSE06 DFPT permittivity and Born charges with their ground state (24 atoms, 30 k-points, further k-points of its own for the field's response, spin-polarised): 21 min on 32 vCPUs (Intel Xeon).", "Together these used 41 vCPU-hours."]}}